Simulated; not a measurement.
{"formula": "Zr(HPO3)2", "space_group": "P-3m1", "property": "band gap under pressure", "method": {"name": "r²SCAN+rVV10, from cells of slightly less and more volume with the shape and atoms relaxed, at 0 K", "program": "dft", "known_error": "In our tests of r²SCAN on nine mostly stiff crystals without moments, the gap's dE/d ln V was on average 1.0 eV from the measured one and its dE/dP 7 meV per GPa, though a soft crystal's error per GPa can be many times that."}, "notes": ["Its molecules, chains or layers are only weakly bound to one another, so the modulus, and any slope per GPa, is rough.", "The remaining notes are on the crystal's structure and ground state.", "The gap in r²SCAN+rVV10 is typically 20 to 30% too narrow, by our tests."], "caution": "Some of these results are doubtful; see the notes after them.", "structure": {"cell": {"a": 5.466, "c": 5.241}, "sites": [["Zr", "1a", 0, 0, 0], ["H", "2d", "1/3", "2/3", 0.4232], ["P", "2d", "1/3", "2/3", 0.6895], ["O", "6i", 0.1796, 0.8204, 0.7746]], "relaxed_in": "r²SCAN+rVV10", "starting_structure": "a measured one from the Crystallography Open Database"}, "values": {"gap_slope_with_pressure_meV_per_GPa": -24.0, "gap_slope_with_log_volume_eV": 0.57, "least_direct_gap_slope_with_log_volume_eV": 0.57, "hydrostatic_bulk_modulus_GPa": 23.8}, "ground_state": {"method": "r²SCAN+rVV10", "program": "dft", "energy_above_hull_meV_per_atom": 0, "band_gap_eV": 4.85, "magnetic_order": "none"}, "notes_on_the_results": {"notes": ["With 2% less and more volume (steps of 0.02 in ln V), and the shape and atoms relaxed, the pressure changes by +0.53 and −0.42 GPa, which is a bulk modulus of 23.8 GPa. Each 1% of volume changes a by 0.01% and c by 0.97%.", "The r²SCAN+rVV10 gap changes by −13 meV when squeezed and by +10 meV when stretched, so dE/d ln V is 0.57 eV and dE/dP is −24.0 meV per GPa.", "The gap stays direct, so the least direct gap has nearly the same slope.", "A slope of under 1 eV in the volume is within the method's error, so even its sign is unsure.", "The remaining notes are on the crystal's structure and ground state.", "Its cell's c ends 6% shorter than in the measured structure from which it began. The calculation leaves out thermal and zero-point expansion."]}, "run_times": {"this_property": ["r²SCAN+rVV10 relaxation in a fixed cell, 5 runs (11 atoms, 336 k-points): from 5 s (1 step) to 11 s (3 steps) on 16 vCPUs (AMD EPYC), summing to 38 s.", "r²SCAN+rVV10 single point with band energies, 3 runs (11 atoms, 5×5×5 k-mesh): from 7 s (bands at 40 k-points) to 7 s (bands at 24 k-points) on 4 vCPUs (AMD EPYC), summing to 21 s.", "Together these used 12 vCPU-minutes."]}}